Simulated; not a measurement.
{"series": "Responses to fields and strains: Hf0.5Zr0.5O2 with 2 Sn on cation sites, in a cell of 32 formula units, as a (111) film", "what_changes": "the strain", "about": "These values are gathered from the members' own records, and the series may have further members that aren't given here. A pair of members is compared in the methods that have both. The methods disagree on it if two put it in opposite orders, each by more than any stated margin, and it's otherwise too close to tell if one is within that margin. Signs are counted likewise. A percentage is null where the mean size is within the margin. Agreement between methods doesn't show that they're right.", "quantities": [{"quantity": "the polar phase's static permittivity normal to the film", "methods_and_checks": ["DFT, for one domain at 0 K, from structures that the learned potential PET-MAD proposed. Each functional has its own relaxations. Against measurements, the static permittivity of stress-free cells in r²SCAN+rVV10 had errors of −31 to +145% (8 values) in HfO2 and its alloys and −11 to +27% (6 values) in ZrO2 and its alloys."], "members": [{"member": "-2%", "r²SCAN+rVV10": 22.6, "r²SCAN": 23.3, "PBEsol": 23.9, "LDA": 22.5}, {"member": "0%", "r²SCAN+rVV10": 22.4, "r²SCAN": 23.1, "PBEsol": 23.7, "LDA": 22.3}, {"member": "2%", "r²SCAN+rVV10": 23.3, "r²SCAN": 24.5, "PBEsol": 24.7, "LDA": 23.1}], "agreement": {"margin": 0.2, "all methods": {"on_each_member's_sign": {"agree": 3, "disagree": 0}, "on_each_pair's_order": {"agree": 2, "disagree": 0, "too_close_to_tell": 1}}, "r²SCAN against r²SCAN+rVV10": {"on_each_member's_sign": {"agree": 3, "disagree": 0}, "on_each_pair's_order": {"agree": 2, "disagree": 0, "too_close_to_tell": 1}, "mean_difference": 0.867, "mean_absolute_difference_as_percent_of_the_mean_size": 3.8, "mean_absolute_difference_in_changes_between_members_as_percent_of_their_mean_size": 55.6}, "PBEsol against r²SCAN+rVV10": {"on_each_member's_sign": {"agree": 3, "disagree": 0}, "on_each_pair's_order": {"agree": 2, "disagree": 0, "too_close_to_tell": 1}, "mean_difference": 1.33, "mean_absolute_difference_as_percent_of_the_mean_size": 5.9, "mean_absolute_difference_in_changes_between_members_as_percent_of_their_mean_size": 11.1}, "LDA against r²SCAN+rVV10": {"on_each_member's_sign": {"agree": 3, "disagree": 0}, "on_each_pair's_order": {"agree": 2, "disagree": 0, "too_close_to_tell": 1}, "mean_difference": -0.133, "mean_absolute_difference_as_percent_of_the_mean_size": 0.6, "mean_absolute_difference_in_changes_between_members_as_percent_of_their_mean_size": 11.1}}}, {"quantity": "the polar phase's e33, in C/m²", "methods_and_checks": ["DFT, for one domain at 0 K, from structures that the learned potential PET-MAD proposed. Each functional has its own relaxations. Signs are for an axis along the polarisation, as counted from the fluorite structure. This quantity wasn't checked against measurements in HfO2 or ZrO2."], "members": [{"member": "-2%", "r²SCAN+rVV10": -2.03, "r²SCAN": -1.86, "PBEsol": -1.94, "LDA": -2.17}, {"member": "0%", "r²SCAN+rVV10": -1.82, "r²SCAN": -1.84, "PBEsol": -1.71, "LDA": -1.79}, {"member": "2%", "r²SCAN+rVV10": -2.02, "r²SCAN": -2.11, "PBEsol": -1.92, "LDA": -1.92}], "agreement": {"margin": 0.015, "all methods": {"on_each_member's_sign": {"agree": 3, "disagree": 0}, "on_each_pair's_order": {"agree": 2, "disagree": 1}}, "r²SCAN against r²SCAN+rVV10": {"on_each_member's_sign": {"agree": 3, "disagree": 0}, "on_each_pair's_order": {"agree": 2, "disagree": 0, "too_close_to_tell": 1}, "mean_difference": 0.02, "mean_absolute_difference_as_percent_of_the_mean_size": 4.8, "mean_absolute_difference_in_changes_between_members_as_percent_of_their_mean_size": 123.8}, "PBEsol against r²SCAN+rVV10": {"on_each_member's_sign": {"agree": 3, "disagree": 0}, "on_each_pair's_order": {"agree": 2, "disagree": 0, "too_close_to_tell": 1}, "mean_difference": 0.1, "mean_absolute_difference_as_percent_of_the_mean_size": 5.1, "mean_absolute_difference_in_changes_between_members_as_percent_of_their_mean_size": 9.5}, "LDA against r²SCAN+rVV10": {"on_each_member's_sign": {"agree": 3, "disagree": 0}, "on_each_pair's_order": {"agree": 2, "disagree": 0, "too_close_to_tell": 1}, "mean_difference": -0.00333, "mean_absolute_difference_as_percent_of_the_mean_size": 4.6, "mean_absolute_difference_in_changes_between_members_as_percent_of_their_mean_size": 114.3}}}, {"quantity": "the polar phase's d33 with its plane clamped, in pm/V", "methods_and_checks": ["DFT, for one domain at 0 K, from structures that the learned potential PET-MAD proposed. Each functional has its own relaxations. Signs are for an axis along the polarisation, as counted from the fluorite structure. This quantity wasn't checked against measurements in HfO2 or ZrO2."], "members": [{"member": "-2%", "r²SCAN+rVV10": -3.14, "r²SCAN": -3.48, "PBEsol": -3.12, "LDA": -2.75}, {"member": "0%", "r²SCAN+rVV10": -2.54, "r²SCAN": -3.09, "PBEsol": -2.39, "LDA": -1.93}, {"member": "2%", "r²SCAN+rVV10": -2.1, "r²SCAN": -2.67, "PBEsol": -1.78, "LDA": -1.16}], "agreement": {"margin": 0.05, "all methods": {"on_each_member's_sign": {"agree": 3, "disagree": 0}, "on_each_pair's_order": {"agree": 3, "disagree": 0}}, "r²SCAN against r²SCAN+rVV10": {"on_each_member's_sign": {"agree": 3, "disagree": 0}, "on_each_pair's_order": {"agree": 3, "disagree": 0}, "mean_difference": -0.487, "mean_absolute_difference_as_percent_of_the_mean_size": 18.8, "mean_absolute_difference_in_changes_between_members_as_percent_of_their_mean_size": 22.1}, "PBEsol against r²SCAN+rVV10": {"on_each_member's_sign": {"agree": 3, "disagree": 0}, "on_each_pair's_order": {"agree": 3, "disagree": 0}, "mean_difference": 0.163, "mean_absolute_difference_as_percent_of_the_mean_size": 6.3, "mean_absolute_difference_in_changes_between_members_as_percent_of_their_mean_size": 28.8}, "LDA against r²SCAN+rVV10": {"on_each_member's_sign": {"agree": 3, "disagree": 0}, "on_each_pair's_order": {"agree": 3, "disagree": 0}, "mean_difference": 0.647, "mean_absolute_difference_as_percent_of_the_mean_size": 24.9, "mean_absolute_difference_in_changes_between_members_as_percent_of_their_mean_size": 52.9}}}, {"quantity": "the tetragonal phase's static permittivity normal to the film, with its fourfold axis at about 55° to the film's normal", "methods_and_checks": ["DFT, for one domain at 0 K, from structures that the learned potential PET-MAD proposed. Each functional has its own relaxations. Against measurements, the static permittivity of stress-free cells in r²SCAN+rVV10 had errors of −31 to +145% (8 values) in HfO2 and its alloys and −11 to +27% (6 values) in ZrO2 and its alloys."], "members": [{"member": "-2%", "note": "In every method the tetragonal cell has distorted with the cell's own period, and only 10 to 23% of the Hf and Zr that could have eight bonds keep them. That can halve its permittivity.", "r²SCAN+rVV10": 34.3, "r²SCAN": 52.2, "PBEsol": 45.5, "LDA": 41.4}, {"member": "0%", "r²SCAN+rVV10": 78.6, "r²SCAN": 61.5, "PBEsol": 79.9, "LDA": 60.1}, {"member": "2%", "note": "In every method the tetragonal cell has distorted with the cell's own period, and only 43 to 53% of the Hf and Zr that could have eight bonds keep them. That can halve its permittivity.", "r²SCAN+rVV10": 27.4, "r²SCAN": 28.8, "PBEsol": 28.4, "LDA": 26.4}], "agreement": {"margin": 0.6, "all methods": {"on_each_member's_sign": {"agree": 3, "disagree": 0}, "on_each_pair's_order": {"agree": 3, "disagree": 0}}, "r²SCAN against r²SCAN+rVV10": {"on_each_member's_sign": {"agree": 3, "disagree": 0}, "on_each_pair's_order": {"agree": 3, "disagree": 0}, "mean_difference": 0.733, "mean_absolute_difference_as_percent_of_the_mean_size": 25.9, "mean_absolute_difference_in_changes_between_members_as_percent_of_their_mean_size": 68.4}, "PBEsol against r²SCAN+rVV10": {"on_each_member's_sign": {"agree": 3, "disagree": 0}, "on_each_pair's_order": {"agree": 3, "disagree": 0}, "mean_difference": 4.5, "mean_absolute_difference_as_percent_of_the_mean_size": 9.6, "mean_absolute_difference_in_changes_between_members_as_percent_of_their_mean_size": 19.9}, "LDA against r²SCAN+rVV10": {"on_each_member's_sign": {"agree": 3, "disagree": 0}, "on_each_pair's_order": {"agree": 3, "disagree": 0}, "mean_difference": -4.13, "mean_absolute_difference_as_percent_of_the_mean_size": 19.0, "mean_absolute_difference_in_changes_between_members_as_percent_of_their_mean_size": 50.0}}}, {"quantity": "the monoclinic phase's static permittivity normal to the film, with its long axis (when stress-free) at about 55° to the film's normal, its twofold axis at about 55° to the film's normal and the normal within its acute angle", "methods_and_checks": ["DFT, for one domain at 0 K, from structures that the learned potential PET-MAD proposed. Each functional has its own relaxations. Against measurements, the static permittivity of stress-free cells in r²SCAN+rVV10 had errors of −31 to +145% (8 values) in HfO2 and its alloys and −11 to +27% (6 values) in ZrO2 and its alloys."], "members": [{"member": "-2%", "note": "In every method the monoclinic cell lies 34 to 39% of the way from the pure phase to the tetragonal phase, so its permittivity can be far from an undistorted one's.", "r²SCAN+rVV10": 20.0, "r²SCAN": 20.1, "PBEsol": 20.8, "LDA": 20.3}, {"member": "0%", "note": "In every method the monoclinic cell lies 25 to 32% of the way from the pure phase to the polar phase or the tetragonal phase, so its permittivity can be far from an undistorted one's.", "r²SCAN+rVV10": 21.1, "r²SCAN": 21.4, "PBEsol": 21.8, "LDA": 20.8}], "agreement": {"margin": 0.2, "all methods": {"on_each_member's_sign": {"agree": 2, "disagree": 0}, "on_each_pair's_order": {"agree": 1, "disagree": 0}}, "r²SCAN against r²SCAN+rVV10": {"on_each_member's_sign": {"agree": 2, "disagree": 0}, "on_each_pair's_order": {"agree": 1, "disagree": 0}, "mean_difference": 0.2, "mean_absolute_difference_as_percent_of_the_mean_size": 1.0, "mean_absolute_difference_in_changes_between_members_as_percent_of_their_mean_size": 18.2}, "PBEsol against r²SCAN+rVV10": {"on_each_member's_sign": {"agree": 2, "disagree": 0}, "on_each_pair's_order": {"agree": 1, "disagree": 0}, "mean_difference": 0.75, "mean_absolute_difference_as_percent_of_the_mean_size": 3.6, "mean_absolute_difference_in_changes_between_members_as_percent_of_their_mean_size": 9.1}, "LDA against r²SCAN+rVV10": {"on_each_member's_sign": {"agree": 2, "disagree": 0}, "on_each_pair's_order": {"agree": 1, "disagree": 0}, "mean_difference": 0.0, "mean_absolute_difference_as_percent_of_the_mean_size": 1.5, "mean_absolute_difference_in_changes_between_members_as_percent_of_their_mean_size": 54.5}}}]}